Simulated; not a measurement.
{"formula": "CuAuIn", "space_group": "Imma", "property": "plasma frequency and Fermi velocity", "method": {"name": "r²SCAN", "program": "The DFT code and BoltzTraP2 26.3.1", "known_error": "In our tests on 28 metals, its plasma frequencies missed the measured ones by 13% in the median and were mostly too high, most of all in the magnets Fe and FeSn, at 1.7 and 2.6 times the measured."}, "notes": ["BoltzTraP2 interpolated the bands from 749 irreducible k-points. The sums over the Fermi surface are at 300 K, without spin–orbit coupling. The plasma frequency is Drude's, unscreened. All electrons are taken to have one mean free path λ, which isn't calculated. Correlations that make electrons heavier are left out."], "structure": {"cell": {"a": 5.238, "b": 5.499, "c": 7.235}, "sites": [["Cu", "4c", 0.25, 0.25, 0.25], ["Au", "4a", 0, 0, 0], ["In", "4e", 0, 0.25, 0.6161]], "relaxed_in": "r²SCAN", "starting_structure": "a calculated one from the Alexandria database"}, "values": {"plasma_frequency_eV": 6.55, "rms_fermi_velocity_1e5_m_per_s": 9.71, "resistivity_times_mean_free_path_1e-16_ohm_m2": 11.8, "lowest_plasma_frequency_eV": 6.09, "highest_plasma_frequency_eV": 6.78, "resistivity_times_mean_free_path_along_best_axis_1e-16_ohm_m2": 11.0, "resistivity_times_mean_free_path_along_worst_axis_1e-16_ohm_m2": 12.9}, "ground_state": {"method": "r²SCAN", "program": "dft", "energy_above_hull_meV_per_atom": 123, "magnetic_order": "none"}, "notes_on_the_results": {"notes": ["The plasma frequency is 6.78 eV along a, 6.77 along c and 6.09 along b, with a root mean square of 6.55. On their own k-mesh, these sums have 0.30 states per eV and atom at the Fermi level.", "The resistivity times λ is 11.0 × 10⁻¹⁶ Ω m² along c, 11.8 along a and 12.9 along b, with a harmonic mean of 11.8.", "The remaining notes are on the crystal's structure and ground state.", "The crystal's relaxation began in space group C2/c with 6 atoms in the primitive cell, and ended within 0.03 Å of the higher symmetry of space group Imma."]}, "run_times": {"this_property": ["r²SCAN single point with band energies, 2 runs (6 atoms, 432 k-points): 25 s (bands at 125 k-points) and 40 s (bands at 298 k-points) on 4 vCPUs.", "r²SCAN single point with band energies, 3 runs (6 atoms, 432 k-points): from 6 s (bands at 320 k-points) to 12 s (bands at 749 k-points) on 16 vCPUs (AMD EPYC), summing to 25 s.", "BoltzTraP2, band interpolation and Boltzmann transport, 3 runs (6 atoms, 4 bands): from 9 s (298 irreducible k-points) to 11 s (749 irreducible k-points) on 4 vCPUs (Intel Xeon), summing to 30 s.", "Together these used 13 vCPU-minutes."]}}